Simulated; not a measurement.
{"defect": "a dangling bond on N, backed by two Si", "passivant": "F", "place": "3.2 Å into the amorphous Si₂N₂O from interface 2, Si(001) under Si₂N₂O", "stack": "Si₂N₂O on Si(001)", "series": ["one dangling bond's passivants (at H172, a dangling bond on N, backed by two Si) in a stack of Si₂N₂O on Si(001), by the passivant", "F on the dangling bonds in a stack of Si₂N₂O on Si(001)"], "model": "The clean cell has 244 atoms and is 11.5 × 11.5 Å in the plane. It repeats 18 Å of Si and 10 Å of amorphous Si₂N₂O, with no vacuum. In the plane the Si has r²SCAN's lattice constant (a = 5.444 Å). The film is one small, fully bonded network of about 2.9 g/cm³, which stands in for the glass. The channel's atoms with one, two and three bonds to O or N number 2, 6 and 1 at interface 1, and 2, 6 and 1 at interface 2. The cell is one of 48 networks that were annealed by switching bonds under a model of springs, with eight H atoms on chosen sorts of site. The learned potential PET-MAD relaxed the lowest, and r²SCAN chose among eight for a low energy, a clean gap, a small field in the channel and a usual density. The first choice broke bonds as it aged, and this is a later one. The cell was aged until 47 anneals and pushes with PET-MAD proposed nothing that r²SCAN put 0.01 eV lower. r²SCAN then relaxed its atoms and its period. A real interface has many local structures, and this is only one.", "method": "Plane-wave PAW DFT in our DFT code, with waves that fade out about a cutoff of 510 eV and end at 561, the one k-point (¼, ¼, ¼) and 0.01 eV of Gaussian smearing. The meta-GGA r²SCAN and the screened hybrid HSE06 each relaxed all the atoms, at a fixed lattice. The learned potential PET-MAD, which knows no charge, relaxed 11 starts of the bare defect and 40 with the passivant, and proposed their forms. Rough neutral single points, and then the relaxed states' orbitals, suggested which charges could be stable with the Fermi level between about -1.6 and 2.7 eV on HSE06's scale below. No charge past ±4 was tried, nor past ±2 in a cell that differs from the clean one only by an O atom or an added H. r²SCAN relaxed the likeliest forms, and any that were built by rule, with the charge +1, 0 or −1 when bare and 0 with the passivant. In each charge that the passivated one held, it also relaxed any new form among the lowest two that another learned potential found from those forms and 32 or more distortions. For the passivated defect that search had two rounds, whose starts and forms are counted together, repeats included. The second had more and other distortions, and handed up to twice as many forms to r²SCAN. HSE06 relaxed the lowest of them, and further starts. Each charge's lowest state was then solved again with a free spin and a search for lower electronic states. A charge counts only if it stays at the defect, and its periodic images are removed by this study's own solution of Komsa and Pasquarello's model for layered dielectrics. The single points are only of the charges that HSE06 holds. So small a cell can't show a shallow level. A layer's band edges are calculated apart, in the same functional on a k-mesh, and lined up by the potential at its inner atoms. They are the bulk material's, and lack a thin layer's confinement, though a monolayer's are those of the lone sheet. A crystal's have r²SCAN's shift from spin–orbit coupling, which nothing else has, and a glass's lie in the tails of its bands. No energy has vibrations or temperature.", "known_errors": "Against 10 measured activation energies of H₂'s reaction with dangling bonds and of the H's loss, with zero-point terms, HSE06 was 0.35 eV off on average (16% of their size). That missed our marks, but beat predicting no change between like cases. The others' mean misses were: HISS 0.36 eV (17%), r²SCAN 0.39 eV (18%). At the Si and Ge of a channel, its barriers counted from H₂ in the gas were on average 0.33 eV too low (21%), and its energies to free an H atom 0.48 eV too high (18%). Some of the measured barriers count from H₂ dissolved in the oxide, which could move that first error by 0.1 eV (6%) either way. Those are all in Si, SiGe, SiC or SiO₂, and no other material's, passivant's or step's energy was checked. r²SCAN's anharmonic X–H stretches were on average 2.6% from 12 measured ones, some of them on free surfaces. That failed our check, as it did no better between like cases than predicting no change. Against 10 measured levels of dangling bonds at Si and SiC under SiO₂, HSE06 was 0.58 eV off on average (28% of the gap). That failed our check, as it did no better between like cases than predicting no change. On Si its +1/0 levels were on average 0.31 eV too low (28%), and its 0/−1 levels 0.13 eV too high (12%). On SiC those of a C adatom over a second-layer C, which may not be the measured centre, were 2.01 eV too high (62%). Against 46 measured levels of main-group defects in bulk crystals, placed in the middle of such stacks' channels, HSE06 gave a value for 43, and was 0.13 eV off on average (7% of the gap). That missed our marks, but beat predicting no change between like cases. Against 24 measured levels of transition metals placed likewise, HSE06 was 0.18 eV off on average (13% of the gap). That passed our check. Against 9 measured levels in insulators, which are less surely assigned, HSE06 gave a value for 7, and was 0.54 eV off on average (8% of the insulator's calculated gap), mostly too low. That missed our marks, but beat predicting no change between like cases. Against 36 measured valence offsets at insulators, HSE06 was 0.73 eV off on average (36% of their size), mostly too low. That missed our marks, but beat predicting no change between like cases. HSE06's isotropic hyperfine couplings were a median of 22% from 9 measured ones. That missed our marks, but beat predicting no change between like cases. A 4×4 k-mesh moved r²SCAN's formation energies of seven defects by up to 0.03 eV (about 1%) in a stack on Si that is 12 Å wide, and a Si vacancy's by 0.18 eV (about 5%) in one of 11 Å. The search for forms had one round unless the method says two, and it can miss a lower one, above all in a glass. After one round, a harder search put some charge over 0.1 eV lower in r²SCAN in 18 of 70 random defects, by 0.55 eV on average (19% of those formation energies) and up to 1.3. After two, a third round did so in 8 of 50 others, by 0.47 eV on average (23% of those formation energies) and up to 1.0. A state with fewer than two unpaired electrons had our DFT code's light search for lower electronic states, and its standard one lowered none of 180 such states. In 139 defects, VASP's r²SCAN levels on the same structures differed by 0.02 eV on average (0.8% of the first layer's HSE06 gap). In 73 cases drawn at random, a wider search from another seed found a passivated form over 0.1 eV lower in r²SCAN for 21, by up to 3.44 eV (74% of its binding energy). In 69 cases, VASP's r²SCAN binding energy on the same structures differed by 0.03 eV on average (0.5%).", "notes": ["The stack was built round an H atom at this site, so a larger passivant may have less room than one that was there as the insulator grew.", "In each charge the search preferred forms in which the passivant stays as a cap on that atom. One with other bonds can be lower.", "The lone interstitial: In HSE06's charge −1 it brings the new bonds N126–Si211, N152–Si209, N155–Si202 and Si202–F245.", "Bare: The defect may have further levels in its own layer's wider gap, since a charge whose orbital lies in the bands of Si can't be kept on it here.", "Bare: At a level outside the gap of Si, one of the two charges would in time give its carrier to those bands. It stays at the defect here, since this thin cell's gap is wider or its own atoms hold it.", "With the passivant: No other charge was run, as no form had an orbital at the defect that could take one in that range. This cell can't show a shallow level.", "With the passivant: The defect may have further levels in its own layer's wider gap, since a charge whose orbital lies in the bands of Si can't be kept on it here."], "conventions": "Edges, levels and orbitals count from each functional's own valence edge of Si, where that layer comes nearest to the bare defect, though a lone interstitial inside that layer counts from the edge at its own place. A built-in field makes that edge vary with depth, which moves any energy that changes the charge. A binding energy is what it takes to remove the passivant, and a reaction energy is negative where passivation gives energy off. An energy at an edge or at mid-gap has the Fermi level there in Si, and each defect in its lowest held charge. Atoms keep their numbers in the clean stack, added ones follow those, and z runs across the layers. Each near atom is at its periodic image nearest the defect, so a bond may cross the cell's edge. An IAO charge is an atom's charge in our DFT code's intrinsic atomic orbitals.", "band_edges_eV": {"HSE06": {"Si": {"valence": 0.0, "conduction": 1.13}, "amorphous Si₂N₂O": {"valence": -1.67, "conduction": 3.34}}, "HISS": {"Si": {"valence": 0.0, "conduction": 1.41}, "amorphous Si₂N₂O": {"valence": -1.96, "conduction": 3.92}}, "TASK": {"Si": {"valence": 0.0, "conduction": 1.0}, "amorphous Si₂N₂O": {"valence": -1.55, "conduction": 3.75}}, "r²SCAN": {"Si": {"valence": 0.0, "conduction": 0.76}, "amorphous Si₂N₂O": {"valence": -1.31, "conduction": 2.76}}, "G₀W₀ from HSE06, in the bulk crystal, on HSE06's scale, with no like correction to the defect's levels": {"known_error": "G₀W₀'s edges aren't shown to be better than the hybrids'. It has no vertex terms or vibrations, its gap of Si is 1.41 eV, or 26% over the 1.12 measured at room temperature, and a start from r²SCAN made seven crystals' gaps 6 to 15% narrower.", "Si": {"valence": -0.55, "conduction": 0.86}}}, "binding_energy_eV": {"against a free F atom": {"with both in charge 0": {"HSE06": 2.95, "HISS": 2.92}, "at the valence edge": {"HSE06": 2.85, "HISS": 2.92, "r²SCAN": 2.64}, "at mid-gap": {"HSE06": 2.28, "HISS": 2.37, "r²SCAN": 2.26}, "at the conduction edge": {"HSE06": 1.72, "HISS": 1.67, "r²SCAN": 1.88}}, "against interstitial F, as found at one place 3.3 Å into the amorphous Si₂N₂O": {"at the valence edge, where HSE06 gives that the charge −1": {"HSE06": 0.67, "r²SCAN": -0.27}, "at mid-gap, where HSE06 gives that the charge −1": {"HSE06": -0.45, "r²SCAN": -1.03}, "at the conduction edge, where HSE06 gives that the charge −1": {"HSE06": -1.58, "r²SCAN": -1.79}}}, "reaction_energy_at_mid-gap_eV": {"exchanging atoms with F₂ molecules": {"HSE06": -1.51, "HISS": -1.72, "r²SCAN": -1.4}, "from HF, giving off 1/2 H₂": {"HSE06": 1.4, "HISS": 1.32, "r²SCAN": 1.41}}, "effect on the gap of Si": {"bare, it has the charge −1 across the gap, as a fixed charge or an ionised acceptor; with the passivant, it is neutral across the gap": ["HSE06", "r²SCAN"], "bare, it has a deep level in the gap; with the passivant, it is neutral across the gap": ["HISS"]}, "lowest_held_charges_as_the_Fermi_level_rises_through_that_gap": {"bare": {"HSE06": ["−1"], "HISS": ["0", "−1"], "TASK": ["−1"], "r²SCAN": ["−1"]}, "passivated": {"HSE06": ["0"], "HISS": ["0"], "r²SCAN": ["0"]}}, "charge_transition_levels_eV": {"bare": {"+1/0": {"HSE06": -1.02, "HISS": -0.98, "TASK": -1.84}, "0/−1": {"HSE06": -0.11, "HISS": 0.16, "TASK": -0.58}}, "passivated": "No deep level was found."}, "agreement_of_the_functionals": {"spread_of_the_binding_energy_at_mid-gap": "0.11 eV, or 5% of HSE06's binding energy", "all_give_the_reaction_with_the_elements_one_sign": true, "all_give_one_effect_on_the_gap": false}, "bare_at_mid-gap_in_HSE06": [{"charge": "−1", "net_spin_moment_mu_B": 0, "atoms": [{"atom": "N171", "bonds_angstrom": {"Si219": 1.633, "Si187": 1.639}, "bond_angles_degrees": [115.8], "iao_charge": -1.19, "iao_charge_in_the_clean_stack": -1.05}], "largest_move_of_a_host_atom_angstrom": {"within 5 Å": 0.29, "beyond": 0.04}, "localised_orbitals": [{"eV": -0.72, "spin": "both", "filling": 1.0, "share_on_the_near_atoms": 0.55, "largest_shares": {"N171": 0.31, "N167": 0.11}}, {"eV": -0.53, "spin": "both", "filling": 1.0, "share_on_the_near_atoms": 0.53, "largest_shares": {"N171": 0.34}}], "included_correction_for_periodic_images_eV": 0.13}], "passivated_in_HSE06": [{"charge": "0", "net_spin_moment_mu_B": 0, "atoms": [{"atom": "F245", "bonds_angstrom": {"N171": 1.398}, "iao_charge": -0.22}, {"atom": "N171", "bonds_angstrom": {"F245": 1.398, "Si219": 1.709, "Si187": 1.739}, "bond_angles_degrees": [117.9, 119.4, 122.7], "iao_charge": -0.58, "iao_charge_in_the_clean_stack": -1.05}], "new_bonds_angstrom": {"N171–F245": 1.4}, "largest_move_of_a_host_atom_angstrom": {"within 5 Å": 0.15, "beyond": 0.1}, "included_correction_for_periodic_images_eV": 0.0, "near_atoms_angstrom": {"F245": [0.17, -0.66, 0.14], "N171": [-0.17, 0.66, -0.14], "Si219": [-0.52, 1.13, -1.74], "Si187": [-0.19, 1.79, 1.19], "H170": [1.08, -1.87, -1.34], "O233": [-0.14, 0.88, 2.54], "O232": [-2.33, -1.43, 0.92], "N122": [0.39, 0.35, -2.93], "N127": [2.89, 0.79, 0.03], "O228": [-2.04, 0.96, -2.19], "N167": [-0.49, 2.82, -1.49], "O226": [2.53, -1.6, 1.28], "N147": [1.25, 2.76, 1.27], "N164": [-1.51, 2.84, 1.08], "N169": [1.51, -2.29, -2.16], "H168": [0.4, 3.29, -1.41], "Si181": [3.59, -0.74, 0.4], "O234": [0.81, -3.62, 0.87], "Si179": [-1.8, 3.39, -0.58]}}], "run_times": ["r²SCAN relaxation in our DFT code, 18 runs (243 to 245 atoms): 43 to 461 s each on 16 vCPUs (AMD EPYC, Intel Xeon).", "search of the defect's forms with the learned potential PET-MAD, 5 runs (243 to 245 atoms): 161 to 413 s each on 16 vCPUs (AMD EPYC, Intel Xeon).", "r²SCAN single point with a search for lower states in our DFT code, 5 runs (243 to 245 atoms): 87 to 151 s each on 16 vCPUs (AMD EPYC, Intel Xeon).", "r²SCAN rough single points on the proposed forms in our DFT code, 10 runs (243 to 245 atoms): 55 to 334 s each on 16 vCPUs (AMD EPYC, Intel Xeon, Intel Xeon 6975P-C).", "HSE06 relaxation in our DFT code, 4 runs (243 to 244 atoms): 200 to 1,348 s each on 16 vCPUs (AMD EPYC, Intel Xeon).", "HSE06 single point with a search for lower states in our DFT code (244 atoms): 364 s on 32 vCPUs (AMD EPYC).", "HSE06 single point with a search for lower states in our DFT code, 6 runs (243 to 245 atoms): 29 to 52 s each on one H100.", "HISS single point with a search for lower states in our DFT code, 4 runs (243 to 244 atoms): 47 to 86 s each on one H100.", "HISS single point with a search for lower states in our DFT code (244 atoms): 365 s on 32 vCPUs (AMD EPYC).", "TASK single point with a search for lower states in our DFT code, 3 runs (243 atoms): 11 to 31 s each on one H100.", "TASK single point with a search for lower states in our DFT code (244 atoms): 93 s on 16 vCPUs (AMD EPYC).", "r²SCAN relaxation in our DFT code, 3 runs (244 atoms): 11 to 14 s each on one H100.", "relaxations with a learned potential, and not DFT, 6 runs (244 to 245 atoms): 4 to 14 s each on one shared H100.", "r²SCAN single point with a search for lower states in our DFT code (244 atoms): 11 s on one H100.", "HSE06 relaxation in our DFT code, 3 runs (244 to 245 atoms): 16 to 19 s each on one H100."]}